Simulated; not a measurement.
{"formula": "Sr2Pd4CuSb3", "space_group": "P-4m2", "property": "optical response and colour of a metal", "method": {"name": "r²SCAN", "program": "dft", "known_error": "In our tests on 21 metals, its reflectance near 633 nm missed the measured one by 4 percentage points in the median, but by 19 to 28 in copper, TiN and AuAl₂, and in an earlier test by 38 in VN."}, "notes": ["The spectrum is that of independent particles, without local fields or spin–orbit coupling. The free electrons' damping isn't calculated, but taken as 0.1 eV. The transitions between bands are smeared by 0.1 eV, and their lifetimes, which would smooth peaks and dips, are left out.", "A reflectance is a flat surface's at normal incidence, and the colour is that of its mirror reflection in daylight. They and ε are means over polarisations. The film is free-standing and has that mean ε, and the sunlight is AM1.5G. The sphere is far smaller than the wavelength, and a value for a range is a mean over photon energy.", "The lowest plasmon is taken as the first energy at which ε₁ rises through zero with an ε₂ under 2, or under 5 if that zero is sharp. The strongest peak of energy loss can lie far higher. Over 8 eV ε₁ often grazes zero, so the plasmon can be many eV wide, and another zero could have counted. Its energy hasn't been tested against measurement."], "values": {"unscreened_plasma_energy_of_free_electrons_eV": 4.21, "least_unscreened_plasma_energy_over_polarisations_eV": 3.45, "polarisation_of_plasmon_and_onset": "across c", "lowest_plasmon_eV": 12.56, "interband_onset_eV": null, "reflectance_percent": {"450 nm": 44, "550 nm": 47, "633 nm": 52, "650 nm": 51}, "permittivity_at_633_nm": {"ε1": -3.3, "ε2": 13}, "interband_ε2": {"0.5 eV": 46, "0.75 eV": 25, "1 eV": 21, "1.25 eV": 14, "1.5 eV": 14, "2 eV": 12, "3 eV": 8.0, "5 eV": 5.8}, "plasmonic_quality_−ε1/ε2_at_633_nm": 0.26, "colour_CIELAB": {"L*": 75, "a*": 2, "b*": 6, "C*": 6}, "sunlight_absorbed_by_an_opaque_piece_percent": 45, "daylight_through_a_10_nm_film_percent": 43, "width_of_hyperbolic_range_eV": 0.0, "absorption_of_a_small_sphere_in_water_um2_per_um3": {"400 to 700 nm": 27, "700 to 1350 nm": 9.3}, "mean_interband_ε2_from_800_to_2500_nm": 22}, "structure": {"cell": {"a": 4.587, "c": 10.512}, "sites": [["Sr", "2g", 0, 0.5, 0.254], ["Pd", "1a", 0, 0, 0], ["Pd", "1b", 0.5, 0.5, 0], ["Pd", "2g", 0, 0.5, 0.6178], ["Cu", "1c", 0.5, 0.5, 0.5], ["Sb", "1d", 0, 0, 0.5], ["Sb", "2g", 0, 0.5, 0.8676]], "relaxed_in": "r²SCAN", "starting_structure": "a calculated one from the Alexandria database"}, "ground_state": {"method": "r²SCAN", "program": "dft", "energy_above_hull_meV_per_atom": 14, "magnetic_order": "none"}, "notes_on_the_results": {"notes": ["The free electrons' plasma energy is 4.21 eV (4.5 across c and 3.5 along c). The plasmon is given for light polarised across c, where the crystal conducts best. That polarisation's ε₁ first rises through zero at 1.70 eV, but with an ε₂ of 11 that is too damped to count as a plasmon. The lowest zero that is sharp, or has little loss, is the plasmon at 12.56 eV. By axis, the lowest plasmons are: none under 8 eV (a zero at 1.70 eV is too damped) across c and 2.96 eV along c.", "Up to 8 eV, the mean ε₂ of the transitions between bands has a local peak of 9.5 at 2.8 eV. For light polarised across c, the ε₂ of the transitions between bands is already over 1 at 0.3 eV, the lowest energy that is looked at, so no onset is given. A clear window, in which it stays under 1 just above the plasmon, is looked for only where the plasmon lies under 5 eV.", "At 633 nm, by axis, ε is 0.98 + 12i across c and −12 + 14i along c. Depending on the polarisation, it reflects 43% across c and 68% along c, a contrast of 25 points.", "Between 0.5 and 5 eV, a small sphere of it in water absorbs with its most prominent peak at 2.71 eV, where its cross-section for each volume is 40 μm² per μm³ and ε is −2.7 + 3.3i for the polarisation that absorbs most. By 5 eV that cross-section has risen further, to 56. The sphere's plasmon needs ε₁ near −3.5 and a small ε₂.", "From 2.19 eV to 2.87 eV, ε₁ is negative for one polarisation and positive for another, and that is the widest of several such stretches. But to count as hyperbolic it has to be larger in size than ε₂ in both, and no such range is 0.05 eV wide. Within that stretch it comes nearest at 2.55 eV, where ε is 3.8 + 9.8i across c and −4.6 + 4.0i along c."]}, "run_times": {"this_property": ["r²SCAN single point with independent-particle optics (10 atoms, 256 k-points, 128-point k-mesh for the optics, 174 bands, k·p interpolation between the k-points): 2.3 min on 4 vCPUs (AMD EPYC)."]}}